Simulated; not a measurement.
{"formula": "Rb2ZrBr2Cl4", "space_group": "I4/mmm", "property": "refractive index and optical absorption", "method": {"name": "r²SCAN+rVV10 by independent particles, moved to HSE06's gap, without excitons, local fields, phonons or spin–orbit coupling", "program": "dft", "known_error": "In our tests on 54 crystals with direct gaps over 1.2 eV, it missed the refractive index measured below the gap by 3% on average, while Abbe numbers were about a quarter too high, and absorption near the edge was often only half the measured."}, "notes": ["The onsets rest on HSE06's gap, which is too narrow in such halides, and leave out excitons, which lower a real edge and so take back part of that error. In our tests on five, that gap lay from 1.5 eV under the measured edge of absorption to 0.3 above it.", "The remaining notes are on the crystal's structure and ground state.", "The gap of a halide in r²SCAN+rVV10 is typically 25 to 35% too narrow, by our tests."], "caution": "Some of these results are doubtful; see the notes after them.", "structure": {"cell": {"a": 7.214, "c": 10.352}, "sites": [["Rb", "4d", 0, 0.5, 0.25], ["Zr", "2a", 0, 0, 0], ["Br", "4e", 0, 0, 0.2545], ["Cl", "8h", 0.2415, 0.2415, 0]], "relaxed_in": "r²SCAN+rVV10", "starting_structure": "a calculated one from the Alexandria database"}, "values": {"refractive_index_at_long_wavelengths": 1.82, "electronic_permittivity": 3.33, "refractive_index_at_589_nm": 1.87, "refractive_index_at_589_nm_by_polarisation": {"across c": 1.85, "along c": 1.91}, "birefringence_at_long_wavelengths": 0.043, "birefringence_at_589_nm": 0.054, "abbe_number": 23, "onset_of_direct_absorption_at_1_per_μm_eV": 4.42, "onset_above_band_gap_eV": 0.17, "onset_of_direct_absorption_at_10_per_μm_eV": 4.59, "direct_absorption_at_589_nm_per_μm": 0, "efficiency_of_an_ideal_solar_cell_0.5_μm_thick_by_direct_absorption_percent": 0.0}, "ground_state": {"method": "r²SCAN+rVV10", "program": "dft", "energy_above_hull_meV_per_atom": 3, "magnetic_order": "none"}, "notes_on_the_results": {"notes": ["Every transition is moved up by 0.81 eV, which makes the least direct gap 4.25 eV, as in HSE06. That is also its band gap.", "The transition across r²SCAN+rVV10's least direct gap, at Γ, is forbidden or nearly so: its Kane energy 2|p|²/m is under 0.01 eV. The first transition at that point whose mean Kane energy is 1 eV or more lies 0.19 eV higher.", "The polarisations' onsets lie close together: their spread, from where one reaches 1 per μm to where all do, is 0.07 eV.", "Up to 11 eV, the mean ε₂, smoothed by 0.1 eV, has 5 peaks, of which the lowest in energy and the most prominent are 3.9 at 4.8 eV, 3.6 at 5.5 eV, 3.4 at 7.2 eV and 4.1 at 9.6 eV.", "Spin–orbit coupling, which is left out, narrows the least direct gap by 0.13 eV, and may move the onsets by as much.", "The remaining notes are on the crystal's structure and ground state.", "The crystal's relaxation began in space group C2/m with 9 atoms in the primitive cell, and ended within 0.03 Å of the higher symmetry of space group I4/mmm."]}, "run_times": {"this_property": ["HSE06 single point with band energies (9 atoms, 24 k-points, bands at 4 k-points): 14 s on 16 vCPUs (Intel Xeon).", "r²SCAN+rVV10 single point with independent-particle optics (9 atoms, 72 k-points, 36-point k-mesh for the optics, 89 bands, k·p interpolation between the k-points): 55 s on 4 vCPUs (Intel Xeon).", "r²SCAN+rVV10 single point with independent-particle optics (9 atoms, 72 k-points, 1 k-point for the optics, 26 empty bands): 36 s on 4 vCPUs (Intel Xeon).", "Together these used 9.8 vCPU-minutes."]}}